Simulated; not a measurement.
{"formula": "HgBeO2", "space_group": "I-42d", "property": "piezoelectric response", "method": {"name": "r²SCAN, from the Berry phases and stresses of strained cells, the Born charges and the vibrations at Γ, at 0 K", "program": "dft", "known_error": "In our tests of r²SCAN on three crystals like wurtzite, d₃₃ was 2 to 20% from the measured one, and a soft crystal's coefficients, or those whose electrons' and atoms' parts largely cancel, can be much further off."}, "notes": ["The values leave out spin–orbit coupling."], "caution": "The crystal's structure or ground state is in some doubt; see the notes after the results.", "values": {"largest_longitudinal_e_C_per_m2": null, "largest_longitudinal_d_pC_per_N": null, "largest_shear_d_pC_per_N": null, "size_of_hydrostatic_d_pC_per_N": null, "largest_longitudinal_g_mV_m_per_N": null, "largest_thickness_coupling_k2_percent": null, "largest_shear_thickness_coupling_k2_percent": null, "largest_clamped_film_e31f_C_per_m2": null, "largest_harvesting_figure_GPa": null, "e_C_per_m2": null, "d_pC_per_N": null}, "structure": {"cell": {"a": 4.696, "c": 7.843}, "sites": [["Hg", "4a", 0, 0, 0], ["Be", "4b", 0, 0, 0.5], ["O", "8d", 0.3635, 0.25, 0.125]], "relaxed_in": "r²SCAN", "starting_structure": "a calculated one from the Alexandria database"}, "ground_state": {"method": "r²SCAN", "program": "dft", "energy_above_hull_meV_per_atom": 148, "magnetic_order": "none"}, "notes_on_the_results": {"notes": ["No reliable coefficients were found. A vibration at Γ is imaginary, at 38i cm⁻¹, so in r²SCAN the crystal would distort, unless zero-point motion or heat holds it. The response to a strain is given only at a minimum. That vibration's kinetic energy is 67% O, 17% Hg and 16% Be. Moving the atoms along the vibration at 38i cm⁻¹ would lower the space group to Fdd2.", "The remaining notes are on the crystal's structure and ground state.", "In r²SCAN, a gap as narrow as this crystal's is often half the real one, or less."]}, "run_times": {"this_property": ["r²SCAN DFPT Γ-point phonons, permittivity and Born charges with their ground state (8 atoms, 432 k-points, further k-points of its own for the field's response): 50 s on 16 vCPUs (AMD EPYC).", "r²SCAN DFPT Γ-point phonons with their ground state (8 atoms, 2,025 k-points): 1.9 min on 16 vCPUs (Intel Xeon).", "Together these used 43 vCPU-minutes."]}}